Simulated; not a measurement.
{"formula": "W5Si3", "space_group": "I4/mcm", "property": "core-level shift in X-ray photoemission", "of": {"line": "Si 2p", "reference": "silicon, in space group 227"}, "method": {"name": "r²SCAN without spin–orbit coupling, with a core electron lifted to the Fermi level on one atom in a supercell of 48 atoms, and the valence electrons relaxed (ΔSCF). Our own script subtracts the reference crystal's result", "program": "VASP 6.6.1, with our DFT code and pydefect 0.10.1 for a charged supercell's images", "known_error": "In our tests on 43 lines of metals it missed the measured shifts by 0.3 eV on average, and Pd's and Pt's in intermetallics were about 0.6 too high."}, "notes": ["The reference is counted from its valence band's top, so the shift is higher than it would be from its Fermi level, by up to its gap. The reference's hole is corrected for its periodic images, and that is subtracted with it.", "The sites of Si are numbered as the structure lists them, and a value without a site is the mean over its atoms.", "A positive shift is a higher binding energy than the reference's. The initial-state part is from the level's depth in the ground state, and the screening part is positive where the hole is screened less well than in the reference. Satellites, vibrations and surfaces are left out.", "The level's depth is from the crystal's own cell, and the screening part from two runs of the supercell with the same settings, with the hole and without. There the hole's atom is a species of its own, and the others may have softer PAW files.", "The reference was calculated at its measured structure."], "structure": {"cell": {"a": 9.618, "c": 4.94}, "sites": [["W", "4b", 0, 0.5, 0.25], ["W", "16k", 0.0755, 0.2236, 0], ["Si", "4a", 0, 0, 0.25], ["Si", "8h", 0.1678, 0.6678, 0]], "relaxed_in": "r²SCAN", "starting_structure": "a calculated one from the Materials Project"}, "values": {"binding_energy_from_the_fermi_level_eV": 99.57, "binding_energy_shift_eV": 0.78, "initial_state_part_eV": 0.83, "screening_part_eV": -0.05, "binding_energy_from_the_fermi_level_by_site_eV": {"Si1": 99.63, "Si2": 99.54}, "binding_energy_shift_by_site_eV": {"Si1": 0.84, "Si2": 0.75}, "initial_state_part_by_site_eV": {"Si1": 0.86, "Si2": 0.81}, "screening_part_by_site_eV": {"Si1": -0.02, "Si2": -0.06}, "counted_from": "the Fermi level", "reference_counted_from": "the valence band's top"}, "ground_state": {"method": "r²SCAN", "program": "our DFT code", "energy_above_hull_meV_per_atom": 20, "magnetic_order": "none"}, "run_times": {"this_property": ["Our DFT code, r²SCAN DFPT permittivity and Born charges with their ground state (2 atoms, 9×9×9 k-mesh, 10×10×10 k-mesh for the field's response in a reduced basis): 9 s on 4 vCPUs (Intel Xeon).", "pydefect, image-charge correction: 2 s on 4 vCPUs (AMD EPYC).", "Its runs, timed or not, include those on its reference."]}}